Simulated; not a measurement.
{"formula": "K3Tl4InBr8", "space_group": "R-3m", "property": "orbital make-up of the electronic states", "method": {"name": "r²SCAN+rVV10, with Löwdin's projections of the states", "program": "our DFT code", "known_error": "In our tests on 61 crystals, our DFT code and VASP agreed within 0.05 eV on a centre and 1 point on a share nine times in ten, but another choice of orbitals often changes a share by 10 to 60% of itself, and typically moves a centre by 0.1 eV, or by 0.3 for an early metal's d and 0.7 for a metal's p."}, "notes": ["Our DFT code projects the states on free atoms' orbitals, made orthogonal by Löwdin's method, and our own script averages over energy, so counts and shares are approximate.", "A shell's centre is the mean energy of the middle 80% of its filled states, over all its element's atoms, and its marks are the means around their 10% and 90% points. Its count includes its share of the bonds, so a formally empty shell has one too.", "Energies are from the valence-band top, and states are counted down to −17 eV. A shell may have gaps between its marks, so its centre is a mean and needn't be a level. Weight in a distant band can pull a mark far out, and the centre too.", "The shares of the highest filled and the lowest empty state are means over any states that are degenerate with them. Those within 0.3 eV can differ, since a flatter band nearby can outweigh that state.", "The rest of the states lies in shells that aren't named, such as most elements' outer s, or in no orbital, as between the atoms. Most metals' empty p shells aren't projected on, so their neighbours' counts and shares take in part of that weight.", "These states are calculated without spin–orbit coupling, which would split Br 4p, In 5p and Tl 6p.", "The remaining notes are on the crystal's structure and ground state.", "Without spin–orbit coupling, the gap in r²SCAN+rVV10 of a halide of Tl or Pb is typically about 10% too narrow.", "With spin–orbit coupling a gap in r²SCAN+rVV10 is usually too narrow, so it needn't be nearer the real one than the gap without."], "values": {"filled_shells": {"K 3p": {"electrons_per_atom": 6.0, "centre_eV": -13.48, "lower_mark_eV": -13.6, "upper_mark_eV": -13.4}, "Tl 6s": {"electrons_per_atom": 2.0, "centre_eV": -4.57, "lower_mark_eV": -5.6, "upper_mark_eV": -1.5}, "Tl 6p": {"electrons_per_atom": 0.8, "centre_eV": null, "lower_mark_eV": null, "upper_mark_eV": -2.5}, "In 5s": {"electrons_per_atom": 1.9, "centre_eV": -2.8, "lower_mark_eV": -4.7, "upper_mark_eV": -0.5}, "In 5p": {"electrons_per_atom": 0.9, "centre_eV": null, "lower_mark_eV": null, "upper_mark_eV": -2.1}, "Br 4p": {"electrons_per_atom": 5.5, "centre_eV": -2.66, "lower_mark_eV": -3.9, "upper_mark_eV": -1.7}}, "shares_within_0.3_eV_of_the_valence_band_top_percent": {"Br 4p": 50, "In 5s": 33, "Tl 6s": 12, "Tl 6p": 2, "In 5p": 1, "the rest": 1}, "shares_within_0.3_eV_of_the_conduction_band_bottom_percent": {"Tl 6p": 55, "In 5p": 26, "Br 4p": 5, "the rest": 14}, "shares_of_the_highest_filled_state_percent": {"Br 4p": 53, "In 5s": 33, "Tl 6s": 13, "the rest": 1}, "shares_of_the_lowest_empty_state_percent": {"Tl 6p": 55, "In 5p": 29, "Br 4p": 3, "the rest": 13}}, "structure": {"cell": {"a": 9.278, "c": 22.906}, "sites": [["K", "9d", 0.5, 0, 0.5], ["Tl", "3a", 0, 0, 0], ["Tl", "9e", 0.5, 0, 0], ["In", "3b", 0, 0, 0.5], ["Br", "6c", 0, 0, 0.2478], ["Br", "18h", 0.1655, 0.8345, 0.0853]], "relaxed_in": "r²SCAN+rVV10", "starting_structure": "a calculated one from the Alexandria database"}, "ground_state": {"method": "r²SCAN+rVV10", "program": "our DFT code", "energy_above_hull_meV_per_atom": 28, "magnetic_order": "none"}, "notes_on_the_results": {"notes": ["Part of Tl 6p lies far down, among the s bands, which pull its lower mark down to −15.0 eV, and can pull its centre too, which comes out at −4.78 eV, so neither is given as a value.", "Part of In 5p lies far down, among the s bands, which pull its lower mark down to −15.0 eV, and can pull its centre too, which comes out at −4.59 eV, so neither is given as a value.", "The highest energy at which K 3p holds most of the states is −13.36 eV, and the next band begins 2.25 eV above that."]}, "run_times": {"this_property": ["Our DFT code, r²SCAN+rVV10 single point with density of states (16 atoms, 4×4×4 k-mesh, 8×8×8 k-mesh for the density of states): 50 s on 16 vCPUs (Intel Xeon)."]}}